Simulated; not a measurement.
{"formula": "Rb3PdF6", "space_group": "P2_1/c", "property": "relaxed structure and formation energy", "method": {"name": "r²SCAN", "program": "dft", "known_error": "On oxides and halides in our tests, it missed measured formation enthalpies by 0.07 eV per atom and volumes by 1% on average. Its competing phases and elements may have used any of our builds. Put on one zero, their energies agreed within 0.13 meV per atom in nine of ten, but about one magnetic run in fifty ended in another state."}, "notes": ["The hull is built from a list of measured and predicted phases of these elements, in the same method. Most of those were relaxed by a learned potential and then loosely by DFT, which in a few left the potential's cell as it was.", "In our tests the cohesive energies of 22 transition metals missed by 0.4 eV per atom on average, and a compound carries its elements' errors in proportion.", "A label such as Rb1 counts that element's sites, in the structure's order.", "The formation energy is relative to bcc Rb, fcc Pd (ferromagnetic in r²SCAN, unlike the real metal; the moments lower that metal by about 10 meV per Pd atom) and F₂ molecules.", "Its gap is called direct or indirect in the zone of the magnetic cell, which is twice as large as the crystal's primitive cell and folds its bands.", "r²SCAN can choose the wrong magnetic order, or give one to a crystal that really has none."], "caution": "Some of these results are doubtful; see the notes after them.", "values": {"formation_energy_eV_per_atom": -2.445, "energy_above_hull_meV_per_atom": 14, "cohesive_energy_eV_per_atom": 3.61, "band_gap_eV": 1.22, "gap_is_direct": false, "least_direct_gap_eV": 1.26, "density_g_per_cm3": 4.18, "volume_Å3_per_atom": 18.93, "magnetic_order": "antiferromagnetic", "kind_of_order_is_decided_in_this_method": true, "net_moment_μB_per_formula_unit": 0.0, "dimensions_of_bonding": 3, "is_polar": false, "nearest_neighbours_Å": {"Pd–F": 1.96, "Rb–F": 2.67}, "neighbours": {"Rb1": "6 F (2 at 2.67 and 4 at 2.69 Å) [RbF₆ octahedron]", "Rb2": "8 F at 2.85 to 3.31 Å [2 more F at 3.74 to 3.80 Å]", "Pd": "6 F (4 at 1.96 and 2 at 2.20 Å)", "F1": "1 Pd at 1.96 Å and 3 Rb (1 at 2.69, 1 at 2.86 and 1 at 2.91 Å)", "F2": "1 Pd at 2.20 Å and 5 Rb at 2.67 to 3.31 Å", "F3": "1 Pd at 1.96 Å and 3 Rb (1 at 2.69, 1 at 2.85 and 1 at 2.89 Å)"}, "shortest_distances_of_other_pairs_Å": {"Rb–Pd": 3.9, "Rb–Rb": 3.9}, "lowest_mixture_of_other_formulas": [{"formula": "Rb2PdF6", "space_group": "Fm-3m", "share_of_atoms": 0.45, "formation_energy_eV_per_atom": -2.34, "structure_is_from": "the Materials Project"}, {"formula": "Rb2PdF4", "space_group": "P4/mmm", "share_of_atoms": 0.35, "formation_energy_eV_per_atom": -2.378, "structure_is_from": "OQMD"}, {"formula": "RbF", "space_group": "Fm-3m", "share_of_atoms": 0.2, "formation_energy_eV_per_atom": -2.87, "structure_is_from": "the Materials Project"}], "energy_above_that_mixture_meV_per_atom": 14}, "structure": {"cell": {"a": 6.259, "b": 6.222, "c": 11.518, "beta": 122.42}, "sites": [["Rb", "2a", 0, 0, 0], ["Rb", "4e", 0.2566, 0.0095, 0.7501], ["Pd", "2d", 0.5, 0, 0.5], ["F", "4e", 0.2042, 0.1253, 0.4914], ["F", "4e", 0.2952, 0.0042, 0.2741], ["F", "4e", 0.3687, 0.7111, 0.4936]], "relaxed_in": "r²SCAN", "before_relaxation": {"source": "a calculated one from the Alexandria database", "space_group": "P2_1/c", "cell": {"a": 6.394, "b": 6.45, "c": 11.655, "beta": 123.2}, "sites": [["Rb", "2a", 0, 0, 0], ["Rb", "4e", 0.2566, 0.031, 0.7503], ["Pd", "2d", 0.5, 0, 0.5], ["F", "4e", 0.1995, 0.1368, 0.4782], ["F", "4e", 0.324, 0.0232, 0.2736], ["F", "4e", 0.3414, 0.722, 0.4756]]}}, "notes_on_the_results": {"notes": ["DFT reaches this structure both by itself and after a learned potential has taken the relaxation's first steps. No distortion of lower symmetry was looked for, except any that an order of spins or orbitals brings, so the crystal may be unstable against one.", "The lowest orders that were compared lie within 1 meV per magnetic atom of each other, so in this method the crystal would order only below about 10 K, if at all, unless other pairs of spins couple more strongly.", "Another structure of this formula, one from Alexandria in space group P4/mnc, is level with the crystal, and has nearly the same volume.", "Without a U, the gap in r²SCAN of a compound with moments on an open d shell can be several times too narrow."]}, "run_times": {"relaxation_and_ground_state": ["The learned potential PET-MAD, first guess at the structure, which DFT may not use (20 atoms): 15 s on 4 vCPUs (AMD EPYC).", "r²SCAN single point, 6 runs (20 atoms): from 16 s (24 k-points, spin-polarised) to 28 s (24 k-points, spin-polarised, light settings) on 4 vCPUs, summing to 2.0 min.", "r²SCAN single point, 8 runs (spin-polarised): from 9 s (20 atoms, 24 k-points, light settings) to 28 s (40 atoms, 48 k-points) on 16 vCPUs (Intel Xeon), summing to 2.2 min.", "r²SCAN relaxation, 5 runs (spin-polarised): from 18 s (20 atoms, 18 k-points, 8 steps) to 36 s (40 atoms, 48 k-points, 2 steps) on 16 vCPUs, summing to 2.1 min.", "r²SCAN single point with band energies, 2 runs (40 atoms, 48 k-points, spin-polarised): 74 s (bands at 41 k-points) and 2.9 min (bands at 64 k-points) on 16 vCPUs.", "Together these used 2.4 vCPU-hours."]}}